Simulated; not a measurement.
{"formula": "SrRuTaO6", "space_group": "P312", "property": "effective masses", "method": {"name": "r²SCAN without spin–orbit coupling or phonons, as the bare bands' conductivity masses, averaged over each edge's carriers at 300 K", "program": "The DFT code and BoltzTraP2 26.3.1", "known_error": "We have no test on magnets or on bands as narrow as its electrons' and holes', whose masses depend strongly on the functional, and whose real carriers often hop as small polarons."}, "notes": ["A carrier's mass is the harmonic mean over directions.", "The distance to the next band is the least at one k-point, among the states within 0.1 eV of the edge.", "The masses are averaged over magnetic domains.", "Spin–orbit coupling on its heavy atoms can change the masses markedly.", "The moments are held in their order, which a real crystal may have lost at 300 K. Another order, even of nearly the same energy, can halve or double a heavy mass.", "Values are capped at 50 mₑ. A heavier mass is only rough, and the interpolation's noise can make it far too light.", "The remaining notes are on the crystal's structure and ground state.", "The magnetic orders were compared without spin–orbit coupling, which is strong on Ru, and can change which is lowest.", "r²SCAN can choose the wrong magnetic order, or give one to a crystal that really has none."], "caution": "Some of these results are doubtful; see the notes after them.", "values": {"electron_mass_mₑ": 10, "electron_masses_by_direction_mₑ": {"in the ab plane": 7.2, "along c": "over 50"}, "electron_density_of_states_mass_mₑ": 9.4, "effective_density_of_conduction_states_at_300_K_per_cm3": 7.2e+20, "distance_to_the_next_conduction_band_of_its_spin_eV": 0.03, "hole_mass_mₑ": 9.4, "hole_masses_by_direction_mₑ": {"in the ab plane": 9.3, "along c": 9.8}, "hole_density_of_states_mass_mₑ": 9.5, "effective_density_of_valence_states_at_300_K_per_cm3": 7.4e+20, "distance_to_the_next_valence_band_of_its_spin_eV": 0.12}, "structure": {"cell": {"a": 5.239, "c": 5.355}, "sites": [["Sr", "1a", 0, 0, 0], ["Ru", "1d", "1/3", "2/3", 0.5], ["Ta", "1f", "2/3", "1/3", 0.5], ["O", "6l", 0.0046, 0.3794, 0.297]], "relaxed_in": "r²SCAN", "starting_structure": "a calculated one from the Alexandria database"}, "ground_state": {"method": "r²SCAN", "program": "dft", "energy_above_hull_meV_per_atom": 51, "magnetic_order": "antiferromagnetic"}, "notes_on_the_results": {"notes": ["Electrons: 7.19 mₑ in the ab plane and 53 along c, with a harmonic mean of 10.1. Their density-of-states mass, with all bands and valleys, is 9.36 mₑ. At the edge's own wavevector, the next band of its spin lies 0.19 eV higher. Among the states within 0.1 eV of the edge, that vertical distance falls to about 0.03 eV.", "The gap of these bands, 1.55 eV, is well under HSE06's, 2.87, so their edges may be other states than the real ones, or have other shapes.", "The magnetic cell is twice as large as the crystal's primitive cell. That folds the bands, so the next band can be the same one, brought from another wavevector.", "The remaining notes are on the crystal's structure and ground state.", "A non-collinear magnetic order, of which none was calculated, is likely to be lower.", "Without a U, the gap in r²SCAN of a compound with moments on an open d shell can be several times too narrow."]}, "run_times": {"this_property": ["r²SCAN single point with band energies, 5 runs (18 atoms, 192 k-points, spin-polarised): from 20 s (bands at 1 k-point) to 88 s (bands at 320 k-points) on 16 vCPUs (AMD EPYC), summing to 5.2 min.", "BoltzTraP2, band interpolation and Boltzmann transport (18 atoms, 12 bands, 308 irreducible k-points): 5 s on 4 vCPUs (AMD EPYC).", "Together these used 83 vCPU-minutes."]}}